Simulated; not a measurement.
{"formula": "Mn6FeCo", "space_group": "P4/mmm", "property": "phonon-limited electrical resistivity", "method": {"name": "An attempt at harmonic phonons and their coupling to each spin's electrons by linear response in PBEsol, without spin–orbit coupling, and then at the Boltzmann equation with the spins held as they came out, whose result our own script scales to the converged plasma energies", "program": "dft"}, "notes": ["Its metals are perfectly ordered here, and a real alloy of them may not be. The resistivity is the ordered model's. Scattering by disorder is left out, and can far outweigh the phonons', so the disordered alloy's may be many times higher.", "Magnons and disorder of the spins are left out. They add to the resistivity and mix the two spins' currents, the more so the nearer the ordering temperature is, which isn't calculated here.", "These numbers are for spins that are held in order, which can itself make directions differ. If the real crystal orders only below 300 K, or not at all, then at 300 K its current isn't polarised, and any disordered moments may scatter more than the phonons do.", "It's in PBEsol since we don't run r²SCAN's linear response on magnets.", "The remaining notes are on the crystal's structure and ground state.", "r²SCAN puts the magnetic metals Cr, Fe and Co too low in energy beside many of their compounds, so one that has been made can seem unstable, most of all where that element is among its competing phases.", "r²SCAN can give a metal moments that are too large, or that the real one lacks, and can choose the wrong order.", "r²SCAN's large moments on Mn made several metals' volumes over 5% too large in our tests."], "caution": "Some of these results are doubtful; see the notes after them.", "values": {"resistivity_300K_microohm_cm": null}, "structure": {"cell": {"a": 5.597, "c": 3.252}, "sites": [["Mn", "2e", 0, 0.5, 0.5], ["Mn", "4j", 0.2491, 0.2491, 0], ["Fe", "1b", 0, 0, 0.5], ["Co", "1d", 0.5, 0.5, 0.5]], "relaxed_in": "r²SCAN", "starting_structure": "a calculated one from the Alexandria database"}, "ground_state": {"method": "r²SCAN", "program": "dft", "energy_above_hull_meV_per_atom": 59, "magnetic_order": "ferrimagnetic"}, "notes_on_the_results": {"notes": ["No value is given. PBEsol loses or turns 66% of its moments, so the response would be of another state than the ground state's. Either state may be the real one.", "PBEsol relaxes it to a rather different crystal. The run's numbers follow all the same. They may be far off.", "The DFT code relaxed the crystal again in PBEsol, starting from the ground state's magnetic order, where its volume is 17.9% smaller and its cell's proportions change by 20%. The moments within its atoms' spheres are 64% below the ground state's, and its net moment is 0.68 μB per formula unit, against the ground state's 8.84. Linear response gave its harmonic phonons and their coupling to each spin's electrons, on a mesh that stands for a supercell 12 Å wide.", "With the spins held as they came out, the Boltzmann equation gives a perfect crystal 23.8 μΩ cm from phonons at 300 K, as the inverse of its mean conductivity. It is 25.2 in the plane of a and b, and 21.4 along c. The mean free path, weighted by the current, is 3.27 nm.", "Carriers, in PBEsol: those of the majority spin have a plasma energy of 3.68 eV and 0.76 states per eV per atom, with λ = 0.94 and λ_tr = 0.98. Those of the minority have a plasma energy of 4.56 eV and 0.49 states per eV per atom, with λ = 0.61 and λ_tr = 0.69. λ_tr counts each collision by how much it turns the current.", "By Ziman's formula, each spin's conductivity goes as its plasma energy squared over λ_tr. If only phonons scatter, and no collision flips a spin, the current's spin polarisation is then −37% in the mean over directions, and runs from −42% to −30% with the direction.", "By Drude's formula, the resistivity is scaled from the plasma energies on the Fermi surface's mesh to the converged ones. On half as many points along each axis of that mesh, it differs by up to 2%. For any spin that carries much of the current, the full mesh's density of states is within 3% of the converged one. The phonons' own mesh wasn't refined.", "The remaining notes are on the crystal's structure and ground state.", "The crystal's relaxation moved far from the starting structure.", "The crystal's relaxation began in space group Cmmm with 8 atoms in the primitive cell, and ended within 0.03 Å of the higher symmetry of space group P4/mmm."], "on_the_method": {"known_error": "It leaves out magnons and disorder of the spins, and in our tests it gave 0.24 to 0.79 times the measured resistivities of seven magnets that are ordered at 300 K, and Fe's current a polarisation of 21%, against 77% measured in a film (arXiv:2412.20531). Those runs had passed the checks that this one failed."}}, "run_times": {"this_property": ["PBEsol single point (8 atoms, 80 k-points, spin-polarised): 8 s on 4 vCPUs (Intel Xeon Platinum 8488C).", "PBEsol single point (8 atoms, 980 k-points, spin-polarised): 4 s on 16 vCPUs (AMD EPYC).", "PBEsol relaxation, 2 runs (8 atoms, spin-polarised): 4 s (432 k-points, 4 steps) and 5 s (350 k-points, 13 steps) on one H100 GPU.", "PBEsol DFPT electron–phonon coupling with its ground state and Boltzmann resistivity (8 atoms, 432 k-points, 16-point q-mesh, 5,488-point fine k- and q-mesh, spin-polarised): 31 min on 60 vCPUs (Intel Xeon).", "Together these used 31 vCPU-hours and 9 s of an H100."]}}